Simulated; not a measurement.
{"formula": "Y2W3O12", "space_group": "Pbcn", "property": "point defect", "of": {"defect": "interstitial O"}, "method": {"name": "r²SCAN supercell at one k-point, searched from several starting structures in PBEsol, corrected for its size, and set against HSE06's band edges", "program": "VASP 6.6.1, with our DFT code for the band edges and the permittivity, and pydefect 0.10.1 for the correction", "known_error": "This sort of defect wasn't checked systematically, but donors' levels deeper than 0.1 eV were 0.4 eV from measured ones on average, and anion vacancies' 0.6 eV; formation energies were 0.5 eV off for Schottky and Frenkel pairs, nearly all in halides, and a like calculation of neutral oxygen vacancies was 0.8 eV off."}, "notes": ["Charges from +2 to −2 were calculated, in a supercell of 68 atoms whose images lie 10.1 Å apart. There, at one mean-value k-point, away from Γ, VASP relaxed 16 defect structures with PBEsol, and then, with r²SCAN, the best at each charge that the defect held. A relaxation stops, often at its first step in the second functional, once it is predicted to gain under 4 meV more in the first or 8 meV in the second, and that gain is counted. One that runs out of steps may have up to 50 meV left. The size correction (after Kumagai and Oba) uses a static permittivity of 5.9 to 6.3 by axis.", "Each charge's spin was chosen in PBEsol, at a k-point that splits degenerate levels, so a higher one may be the true one. Only its likeliest places were calculated, so a lower one may have been missed. Only the nearest neighbours are listed, so longer bonds may be left out. In such a compound of W, HSE06's gap may be too wide as well as too narrow, and the levels' depths err with it. The edges' error also passes into the formation energies of charged states, and of those with a shallow or localised carrier.", "The remaining notes are on the crystal's structure and ground state.", "A real form can lie above another if it is made at high pressure or temperature. DFT can also misrank two forms, as r²SCAN puts rutile above anatase, and hcp Co above bcc.", "In a wide-gap oxide of Ti, V, Nb, Ta, Mo or W, the gap in r²SCAN is typically 0 to 15% below the measured edge of absorption, by our tests."], "caution": "The crystal's structure or ground state is in some doubt; see the notes after the results.", "values": {"host_band_gap_eV": 6.16, "stable_charges": [1, 0, -1, -2], "transition_levels": [{"charges": "+1/0", "above_valence_band_eV": 1.01, "below_conduction_band_eV": 5.14}, {"charges": "0/-1", "above_valence_band_eV": 3.43, "below_conduction_band_eV": 2.73}, {"charges": "-1/-2", "above_valence_band_eV": 3.88, "below_conduction_band_eV": 2.27}], "formation_energy_with_fermi_level_at_valence_band_top_eV": {"+2": 1.24, "+1": 1.14, "0": 2.15, "-1": 5.58, "-2": 9.46}, "formation_energy_with_fermi_level_in_mid_gap_eV": 2.15, "growth_for_these_energies": {"favours_the_defect": "most", "chemical_potentials_from_elements_at_0_K_eV": {"O": -1.1}, "in_equilibrium_with": ["O₂ gas at 1000 K and 1 bar"]}, "opposite_growth": {"chemical_potentials_from_elements_at_0_K_eV": {"O": -2.45}, "in_equilibrium_with": ["solid Y₂WO₆ from the Materials Project", "solid W₉O₂₆ (structure by analogy)"], "adds_to_formation_energy_eV": 1.35}, "unpaired_electrons": {"+1": 1, "0": 0, "-1": 1, "-2": 0}, "capture_of_a_carrier": {"charge_before": -1, "captures": "hole", "zero_phonon_line_eV": 3.43, "relaxation_energy_eV": 2.4, "mean_phonon_energy_meV": 34, "huang_rhys_factor": 70.3, "classical_barrier_to_nonradiative_capture_eV": 0.11, "emission_peak_if_radiative_eV": 1.02, "emission_width_at_300_K_eV": 0.89}}, "structure": {"cell": {"a": 14.05, "b": 10.05, "c": 10.158}, "sites": [["Y", "8d", 0.1179, 0.2508, 0.032], ["W", "4c", 0, 0.5256, 0.25], ["W", "8d", 0.143, 0.1085, 0.3844], ["O", "8d", 0.0329, 0.1802, 0.431], ["O", "8d", 0.0616, 0.3727, 0.8646], ["O", "8d", 0.0831, 0.4232, 0.1662], ["O", "8d", 0.139, 0.0658, 0.9121], ["O", "8d", 0.1627, 0.1394, 0.2145], ["O", "8d", 0.236, 0.18, 0.4794]], "relaxed_in": "r²SCAN", "starting_structure": "a calculated one from the Materials Project"}, "ground_state": {"method": "r²SCAN", "program": "our DFT code", "energy_above_hull_meV_per_atom": 17, "magnetic_order": "none"}, "notes_on_the_results": {"notes": ["Aligned by the mean electrostatic potential, HSE06's valence-band top lies 0.71 eV below r²SCAN's, and its conduction-band bottom 0.42 eV above r²SCAN's, whose gap is 5.02 eV with the supercell's settings. These values leave out spin–orbit coupling, which narrows the ground state's gap by 0.02 eV. Unless it is said below, a deep level stays put while those edges move, so its depth changes by that edge's shift.", "At a charge of −2, it has 2 W at 2.05 to 2.17 Å and 1 Y at 2.34 Å, and one O atom has moved 0.9 Å away from it. At a charge of −1, with one unpaired electron and 92% of the atoms' spin on two O, it has 1 W at 1.94 Å, 1 O at 2.10 Å and 1 Y at 2.26 Å, and one O atom has moved 1.0 Å away from it. At a charge of 0, it has 1 O at 1.55 Å, and one O atom has moved 0.8 Å away from it. At a charge of +1, with one unpaired electron and 90% of the atoms' spin on two O, it has 1 O at 1.39 Å.", "At a charge of +2 it or the atoms near it can rearrange, but the best such structure that was found misses being stable by 0.10 eV where it comes nearest: it has 2 O at 1.47 Å.", "From its element at 0 K, whatever else that would form, it costs 1.10 eV less.", "At a charge of −1 the defect can capture a hole from the valence-band top, which frees 3.43 eV. The atoms then move, by 4.6 amu^½ Å in mass-weighted distance, and give 2.40 eV to phonons, so the emission peaks at 1.02 eV. Of that relaxation, 0.30 eV is the correction for the cell's size, mostly for the ions' polarisation beyond it. The motion and its forces are only those within the cell. By the forces that set off that motion, the phonons' mean energy is 34 meV, and so the Huang–Rhys factor is 70. That makes the band 0.67 eV wide at half its height in the cold, and 0.89 eV at 300 K. The two states' parabolas cross 0.11 eV up, which is the classical barrier to capture without light. Any error in HSE06's gap passes into these energies. Stiff modes rule the phonons' mean energy, so the Huang–Rhys factor is a lower bound. The hole is taken from its band's edge, though by this method it first traps itself in this crystal, by 0.67 eV, which would lower the zero-phonon line by as much. In our tests in GaN, this method's emission peaks were 0.15 to 0.9 eV too low.", "O₂ is taken as no richer than at 1000 K and 1 bar, and all else is at 0 K. With the Fermi level less than 1.43 eV below the conduction-band bottom its energy is below zero, so it would form until it had pushed the Fermi level back.", "The remaining notes are on the crystal's structure and ground state.", "The crystal lies 17 meV per atom above another structure of this formula, one built by analogy in space group C2/c."]}, "run_times": {"this_property": ["Our DFT code, r²SCAN single point (68 atoms, 8 k-points): 15 s on 16 vCPUs (AMD EPYC).", "Our DFT code, HSE06 single point with band energies (68 atoms, 4 k-points, bands at 3 k-points): 12 min on 32 vCPUs (AMD EPYC).", "Our DFT code, r²SCAN single point with band energies (68 atoms, 18 k-points, bands at 4 k-points): 21 s on 16 vCPUs (AMD EPYC).", "Our DFT code, r²SCAN DFPT Γ-point phonons, permittivity and Born charges with their ground state (68 atoms, 8 k-points, further k-points of its own for the field's response): 7.8 min on 16 vCPUs (AMD EPYC).", "pydefect, finite-size charge corrections, 16 runs: 2 to 4 s each on 4 vCPUs, summing to 44 s.", "Its runs, timed or not, include those on the perfect crystal, and any on an element, but not those behind its hull of competing phases."]}}